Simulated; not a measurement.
{"formula": "Lu2Ir2O7", "space_group": "Fd-3m", "property": "optical response and colour of a metal", "method": {"name": "r²SCAN", "program": "dft", "known_error": "In our tests on 21 metals, its reflectance near 633 nm missed the measured one by 4 percentage points in the median, but by 19 to 28 in copper, TiN and AuAl₂, and in an earlier test by 38 in VN."}, "notes": ["The spectrum is that of independent particles, without local fields or spin–orbit coupling. The free electrons' damping isn't calculated, but taken as 0.1 eV. The transitions between bands are smeared by 0.1 eV, and their lifetimes, which would smooth peaks and dips, are left out.", "A reflectance is a flat surface's at normal incidence, and the colour is that of its mirror reflection in daylight. They and ε are means over polarisations. The film is free-standing and has that mean ε, and the sunlight is AM1.5G. The sphere is far smaller than the wavelength, and a value for a range is a mean over photon energy.", "These are the figures of the magnetic order that is given, and can change much with that order. The plasma energy and colour can be far off if the moments are false.", "The lowest plasmon is taken as the first energy at which ε₁ rises through zero with an ε₂ under 2, or under 5 if that zero is sharp. The strongest peak of energy loss can lie far higher.", "The remaining notes are on the crystal's structure and ground state.", "Without a U, r²SCAN can turn an insulating oxide or halide with moments into a metal.", "The magnetic orders were compared without spin–orbit coupling, which is strong on Ir, and can change which is lowest.", "r²SCAN can give a metal moments that are too large, or that the real one lacks, and can choose the wrong order."], "caution": "The crystal's structure or ground state is in some doubt; see the notes after the results.", "structure": {"origin_choice": 2, "cell": {"a": 10.066}, "sites": [["Lu", "16c", 0, 0, 0], ["Ir", "16d", 0.5, 0.5, 0.5], ["O", "8a", 0.125, 0.125, 0.125], ["O", "48f", 0.4102, 0.125, 0.125]], "relaxed_in": "r²SCAN", "starting_structure": "a guess, made by putting other elements into another crystal's structure, and relaxing or resizing it with learned potentials"}, "values": {"unscreened_plasma_energy_of_free_electrons_eV": 1.61, "lowest_plasmon_eV": 1.24, "interband_onset_eV": null, "width_of_clear_window_above_plasmon_eV": 0.0, "reflectance_percent": {"450 nm": 18, "550 nm": 15, "633 nm": 12, "650 nm": 11}, "permittivity_at_633_nm": {"ε1": 4.1, "ε2": 0.12}, "interband_ε2": {"0.5 eV": 20, "0.75 eV": 8.6, "1 eV": 4.6, "1.25 eV": 1.3, "1.5 eV": 1.6, "2 eV": 0.11, "3 eV": 0.48, "5 eV": 2.5}, "colour_CIELAB": {"L*": 45, "a*": -2, "b*": -8, "C*": 9}, "sunlight_absorbed_by_an_opaque_piece_percent": 78, "daylight_through_a_10_nm_film_percent": 93, "absorption_of_a_small_sphere_in_water_um2_per_um3": {"400 to 700 nm": 0.92, "700 to 1350 nm": 13}, "mean_interband_ε2_from_800_to_2500_nm": 6.0}, "ground_state": {"method": "r²SCAN", "program": "dft", "energy_above_hull_meV_per_atom": 2, "magnetic_order": "ferromagnetic", "kind_of_order_is_decided_in_this_method": false}, "notes_on_the_results": {"notes": ["With the transitions between bands, the lowest plasmon lies at 1.24 eV, where the mean ε₁ rises through zero and ε₂, with the free electrons' part, is 1.5.", "Up to 8 eV, the mean ε₂ of the transitions between bands has local peaks of 7.7 at 4.1 eV, 5.8 at 6.3 eV and 6.5 at 7.4 eV. It is already over 1 at 0.3 eV, the lowest energy that is looked at, so no onset is given. But it falls under 1 higher up. Counting only energies below 5 eV, it stays there longest from 1.59 eV, and that stretch ends at 3.29 eV. It is over 1 at the plasmon, so no clear window, in which it would stay under 1, opens there.", "Between 0.5 and 5 eV, a small sphere of it in water absorbs with its most prominent peak at 1.12 eV, where its cross-section for each volume is 32 μm² per μm³ and ε is −2.0 + 2.8i. The sphere's plasmon needs ε₁ near −3.5 and a small ε₂.", "The remaining notes are on the crystal's structure and ground state.", "The magnetic order is undecided, since the lowest states are too close to rank with confidence.", "The Ir ions lie on a symmetry axis and, by a rough count from the net moment, may have their d level partly filled, and no run started from a Jahn–Teller distortion that alternates from ion to ion. So r²SCAN could have missed a gap that needs such a distortion, or an order of the orbitals or charges.", "Spin–orbit coupling takes the ground state's density of states at the Fermi level from 0.24 to 0.35 per eV per atom.", "Spin–orbit coupling takes the ground state's largest spin moment from 0.49 to 0.34 μB."]}, "run_times": {"this_property": ["r²SCAN single point with independent-particle optics (22 atoms, 8×8×8 k-mesh, 123 empty bands, spin-polarised): 20 min on 16 vCPUs (AMD EPYC)."]}}